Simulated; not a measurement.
{"formula": "K3HgI3", "space_group": "R-3", "property": "orbital make-up of the electronic states", "method": {"name": "r²SCAN+rVV10, with Löwdin's projections of the states", "program": "our DFT code", "known_error": "In our tests on 61 crystals, our DFT code and VASP agreed within 0.05 eV on a centre and 1 point on a share nine times in ten, but another choice of orbitals often changes a share by 10 to 60% of itself, and typically moves a centre by 0.1 eV, or by 0.3 for an early metal's d and 0.7 for a metal's p."}, "notes": ["Our DFT code projects the states on free atoms' orbitals, made orthogonal by Löwdin's method, and our own script averages over energy, so counts and shares are approximate.", "A shell's centre is the mean energy of the middle 80% of its filled states, over all its element's atoms, and its marks are the means around their 10% and 90% points. Its count includes its share of the bonds, so a formally empty shell has one too.", "Energies are from the valence-band top, and states are counted down to −17 eV. A shell may have gaps between its marks, so its centre is a mean and needn't be a level. Weight in a distant band can pull a mark far out, and the centre too.", "The shares of the highest filled and the lowest empty state are means over any states that are degenerate with them. Those within 0.3 eV can differ, since a flatter band nearby can outweigh that state.", "These states are calculated without spin–orbit coupling, which would split Hg 5d and I 5p.", "The remaining notes are on the crystal's structure and ground state.", "The gap in r²SCAN+rVV10 is typically 20 to 30% too narrow, by our tests.", "With spin–orbit coupling a gap in r²SCAN+rVV10 is usually too narrow, so it needn't be nearer the real one than the gap without."], "caution": "Some of these results are doubtful; see the notes after them.", "values": {"filled_shells": {"K 3p": {"electrons_per_atom": 6.0, "centre_eV": -12.85, "lower_mark_eV": -12.9, "upper_mark_eV": -12.8}, "Hg 5d": {"electrons_per_atom": 10.0, "centre_eV": -4.79, "lower_mark_eV": -4.8, "upper_mark_eV": -4.8}, "I 5p": {"electrons_per_atom": 5.8, "centre_eV": -1.01, "lower_mark_eV": -1.6, "upper_mark_eV": -0.5}}, "shares_within_0.3_eV_of_the_valence_band_top_percent": {"I 5p": 63, "the rest": 37}, "shares_within_0.3_eV_of_the_conduction_band_bottom_percent": {"I 5p": 4, "the rest": 96}, "shares_of_the_highest_filled_state_percent": {"I 5p": 65, "the rest": 35}, "shares_of_the_lowest_empty_state_percent": {"I 5p": 4, "the rest": 96}}, "structure": {"cell": {"a": 10.382, "c": 20.922}, "sites": [["K", "18f", 0.0043, 0.3287, 0.2514], ["Hg", "6c", 0, 0, 0.3321], ["I", "18f", 0.0048, 0.3278, 0.0852]], "relaxed_in": "r²SCAN+rVV10", "starting_structure": "a calculated one from the Alexandria database"}, "ground_state": {"method": "r²SCAN+rVV10", "program": "our DFT code", "energy_above_hull_meV_per_atom": 114, "magnetic_order": "none"}, "notes_on_the_results": {"notes": ["The highest energy at which K 3p holds most of the states is −12.80 eV, and the next band begins 1.55 eV above that.", "The rest of the states lies in shells that aren't named, such as most elements' outer s, or in no orbital, as between the atoms. At the conduction-band bottom it is so large that the named shells are a poor description. Most metals' empty p shells aren't projected on, so their neighbours' counts and shares take in part of that weight."]}, "run_times": {"this_property": ["Our DFT code, r²SCAN+rVV10 single point with density of states (14 atoms, 3×3×3 k-mesh, 7×7×7 k-mesh for the density of states): 58 s on 16 vCPUs (Intel Xeon)."]}}